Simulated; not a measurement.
{"formula": "Cs2NaPuCl6", "space_group": "Fm-3m", "property": "magnetic ground state among collinear orders", "method": {"name": "r²SCAN+U (U = 1 eV on Pu)", "program": "dft", "known_error": "Our tests don't give its error for the magnetic order of a compound of Np or Pu, and it can choose the wrong order, or give one to a crystal that really has none."}, "notes": ["The moments are spins alone, and a site's is that within a sphere whose radius is about 0.4 of its atom's shortest bond.", "The values with spin–orbit coupling rest on a further run, with no atom moved and the spins started along c. All the others leave it out. A small change in an actinide's spin doesn't show that the coupling matters little.", "The moments on plutonium are the spins alone, without the orbital moment, which opposes the spin and is usually as large or larger. The real moments on plutonium, and their order, may be quite different, or they may vanish. With five 5f electrons plutonium's real moment is about 1 μB at most, and with six it is zero, so a larger spin here doesn't mean a larger real moment.", "With spin–orbit coupling a gap in r²SCAN+U is usually too narrow, so it needn't be nearer the real one than the gap without."], "caution": "Some of these results are doubtful; see the notes after them.", "values": {"magnetic_order": "ferromagnetic", "kind_of_order_is_decided_in_this_method": false, "net_moment_μB_per_formula_unit": 5.0, "magnetisation_T": 0.18, "site_moments_μB": {"Pu": 4.7}, "with_spin_orbit": {"sizes_of_spin_moments_μB": {"Pu": 4.53}, "net_spin_moment_μB_per_formula_unit": 4.85}, "without_it_on_the_same_k_points": {"sizes_of_spin_moments_μB": {"Pu": 4.7}, "net_spin_moment_μB_per_formula_unit": 5.0}, "list_of_orders": [{"order": "parallel spins", "energy_meV_per_magnetic_atom": 0}, {"order": "spins opposed in half of the Pu–Pu pairs at 7.71 Å", "energy_meV_per_magnetic_atom": 0.1}, {"order": "spins opposed in 2/3 of the Pu–Pu pairs at 7.71 Å", "energy_meV_per_magnetic_atom": 0.1}]}, "structure": {"cell": {"a": 10.902}, "sites": [["Cs", "8c", 0.25, 0.25, 0.25], ["Na", "4a", 0, 0, 0], ["Pu", "4b", 0.5, 0.5, 0.5], ["Cl", "24e", 0.2512, 0, 0]], "relaxed_in": "r²SCAN+U (U = 1 eV on Pu)", "starting_structure": "a calculated one from the Alexandria database"}, "ground_state": {"method": "r²SCAN+U", "program": "dft", "energy_above_hull_meV_per_atom": 0}, "notes_on_the_results": {"notes": ["By their coarse meshes of k-points, the list's energies can be several meV off.", "The magnetic order is undecided, since the lowest states are too close to rank with confidence. One of them has opposed spins and no net moment, and the values are for another. The spins lie 7.7 Å or more apart and hardly couple, so they would be paramagnetic at all but the lowest temperatures.", "This is the lowest state found from three collinear starts. The list's distances and energies, per Pu, are from rougher runs with fewer k-points, on the structure relaxed from parallel spins. With the full k-points, and relaxed only where that promised a gain, the best other state lies 0.1 meV per Pu higher.", "An order of the f orbitals strains the crystal by up to 0.2%, which is averaged out in the structure that is given.", "The electrons with a U may settle in several states, and this is the lowest that a search found in this cell. The orbitals with a U have less symmetry than the starting structure, and the atoms were free to follow. A run that starts from free atoms' orbitals, with high parallel spins, ends instead in a metal. That lies 86 meV per atom above the lowest state that a search of the orbitals finds, with both on a starting guess that a learned potential had relaxed and DFT hadn't."]}}